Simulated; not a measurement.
{"formula": "TiTaMnCo", "space_group": "P4mm", "property": "magnetic moments under pressure", "method": {"name": "r²SCAN, from cells of slightly less and more volume with the shape and atoms relaxed, at 0 K", "program": "dft", "known_error": "In our tests of r²SCAN on three strongly magnetic metals, the net moment's fall with pressure was within 12% of the measured one in two of them, but three times too small in YFe₂, and in 29 crystals whose d ln m/d ln V was 1 or more, another meta-GGA found no magnetic order in half, and typically differed by a factor of two in the rest."}, "notes": ["The values leave out spin–orbit coupling.", "The remaining notes are on the crystal's structure and ground state.", "r²SCAN puts the magnetic metals Cr, Fe and Co too low in energy beside many of their compounds, so one that has been made can seem unstable, most of all where that element is among its competing phases.", "r²SCAN can give a metal moments that are too large, or that the real one lacks, and can choose the wrong order."], "structure": {"cell": {"a": 3.027, "c": 5.986}, "sites": [["Ti", "1a", 0, 0, 0], ["Ta", "1a", 0, 0, 0.4903], ["Mn", "1b", 0.5, 0.5, 0.2445], ["Co", "1b", 0.5, 0.5, 0.7495]], "relaxed_in": "r²SCAN", "starting_structure": "a calculated one from the Alexandria database"}, "values": {"log_moment_slope_with_log_volume": 1.68, "hydrostatic_bulk_modulus_GPa": 203}, "ground_state": {"method": "r²SCAN", "program": "dft", "energy_above_hull_meV_per_atom": 45, "magnetic_order": "ferromagnetic"}, "notes_on_the_results": {"notes": ["With 2% less and more volume (steps of 0.02 in ln V), and the shape and atoms relaxed, in the same magnetic order, the pressure changes by +4.23 and −3.90 GPa, which is a bulk modulus of 203 GPa. Each 1% of volume changes a by 0.32% and c by 0.36%.", "The integral of the spin density's size, which is 0.45 μB per atom, changes by −3.32% when squeezed and by +3.39% when stretched, so d ln m/d ln V is 1.68. The net moment changes by −0.004 and +0.002 μB per formula unit."]}, "run_times": {"this_property": ["r²SCAN relaxation in a fixed cell, 5 runs (4 atoms, 3,872 k-points, spin-polarised): from 11 s (1 step) to 27 s (4 steps) on 16 vCPUs (AMD EPYC), summing to 88 s."]}}